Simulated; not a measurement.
{"material": "amorphous SiO₂/largely crystalline HfO₂ with an oxide layer of 50% Lu and 50% V", "family": "dipole layers between amorphous silica and largely crystalline hafnia", "design": {"dopant": "V", "codopant": "Lu", "share": 50}, "added_cations_1e14_per_cm2": {"Lu": 3.63, "V": 3.63}, "method": "Learned potentials made this structure. NEP89 quenched the two films, and PET-MAD relaxed them, and then, with every mass set to 25 u, melted the middle of the stack at 5000 K, held it at 3200 K for 4.5 ps, cooled it to 1400 K in 9 ps and then to 100 K, and relaxed it. r²SCAN at 500 eV (PAW, Γ point, dipole correction) then relaxed it for up to 12 steps, towards 0.12 eV/Å. Atoms tagged 0 stayed where the potentials put them, and those tagged 2 moved as one body. The undoped stacks' and crystalline oxides' values were calculated beforehand in the DFT code, with the same PAW files. A threshold shift is the vacuum step of a blank, which is the same stack with a layer of HfO₂, less this stack's.", "check_against_measurements": "This method missed its check: for six elements, differences between mean shifts were 0.32 V off, where 0.25 was allowed and predicting no change gives 0.44. That supports a large change's direction, and not its size. The other quantities are unchecked. No measured shift was compared for Lu. No measured shift was compared for V.", "limits": "There is no silicon channel, gate metal or fixed charge, and the layer was put at the interface by hand. The potentials have no explicit long-range electrostatics. PET-MAD's energies favour large dipoles more than r²SCAN's do, so it probably exaggerates differences between layers. The slab's free faces can set its gap. The melt's height is fixed by an assumed volume for each oxide, which the added thickness mostly repeats.", "note": "This is one small glass. Its step scatters from glass to glass by 0.6 to 1.2 V, depending on the layer, so only the mean of many is a prediction. A state's shares are as the DFT code divides it among the atoms, and another division would give other shares.", "zero_of_the_shifts": "The blank only adds HfO₂ to HfO₂, which should shift nothing, yet its vacuum step lies 0.26 ± 0.05 V from that of the stack with no layer, for an unknown cause. So the zero of these shifts is unsure by about that much, and those from the blank were mostly more negative than the measured ones. This layer's mean shift is negative from the blank and positive from the stack with no layer, so the calculation doesn't show which way it moves a threshold.", "threshold_shift_of_all_cells_V": {"mean": -0.132, "standard_error": 0.076, "cells": 128, "mean_from_the_stack_with_no_layer": 0.132}, "r2SCAN": {"vacuum_step_hafnia_less_silica_eV": -2.911, "slab_gap_eV": 1.289, "highest_filled_state_shares": {"O": 0.93, "Si": 0.02, "Hf": 0.0, "Lu": 0.05, "V": 0.0}, "lowest_empty_state_shares": {"O": 0.22, "Si": 0.0, "Hf": 0.04, "Lu": 0.0, "V": 0.74}, "threshold_shift_V": 1.005, "largest_force_left_eV_per_angstrom": 0.116, "dopants": {"Lu": {"effective_coordination_number": 5.58, "oxygen_bond_angstrom": 2.224, "share_of_its_oxygens_on_Si": 0.47, "share_of_its_oxygens_on_Hf": 0.26}, "V": {"effective_coordination_number": 3.87, "oxygen_bond_angstrom": 1.724, "share_of_its_oxygens_on_Si": 0.12, "share_of_its_oxygens_on_Hf": 0.53}}, "Si_O_Si_bridges": 45, "oxygens_on_one_Si": 7, "O_O_bonds": 0}, "structure_from_the_learned_potentials": {"cell_angstrom": [10.5, 10.5, 30.0], "elements": "O O O O O Si O Si O O O O Si O Si O Si O Si O O O O Si O Si Si Si O Si O O O Si O Si Si O Si Si O O Si O O Si O Si O O O O O O O Si Si O O O O Si O O O O O O Si O O Si O Hf O O O O Hf Hf O O Hf O O Hf O O Hf O Hf O O O O O Hf O Hf O O O O O O O Hf O O O Hf Hf Hf O O Hf O Hf Hf O O O Hf Hf Hf O O O O O O Hf Hf Hf O O Hf O O O O O O Hf Lu O V O O O Lu Lu O O V Lu O O O O V O O O O O O V", "tags": "000101110101011001100000000101101110000000101101110011000101111110111101122221211211221121212222121122221221211221121212221111222112111211111212111111111111111111111111", "positions_angstrom": [[1.98, 3.914, 8.114], [7.871, 2.614, 8.231], [5.545, 5.747, 6.736], [6.496, 7.311, 12.542], [4.013, 0.08, 6.155], [3.273, 10.195, 13.969], [3.446, 5.356, 10.458], [0.71, 4.459, 11.916], [9.98, 6.447, 5.354], [1.08, 2.928, 12.279], [4.756, 4.007, 8.503], [5.845, 0.696, 10.889], [0.583, 4.335, 8.843], [7.343, 9.458, 9.867], [3.947, 8.753, 11.517], [0.914, 9.46, 9.093], [7.845, 2.907, 6.616], [6.753, 0.614, 14.708], [2.042, 10.49, 9.676], [8.814, 4.104, 6.095], [8.344, 1.584, 5.781], [6.611, 7.559, 8.413], [1.002, 4.284, 5.7], [5.262, 9.753, 6.772], [1.362, 9.98, 6.579], [8.335, 0.04, 6.303], [10.143, 5.045, 6.194], [1.159, 1.313, 12.196], [5.351, 8.254, 6.148], [6.106, 5.816, 12.207], [2.721, 9.056, 14.932], [2.798, 0.661, 8.407], [9.743, 4.785, 12.532], [7.426, 0.168, 10.939], [4.803, 1.969, 13.138], [9.176, 7.733, 5.992], [5.084, 4.227, 6.934], [10.095, 8.07, 7.289], [2.203, 3.553, 6.526], [0.196, 9.522, 7.644], [6.27, 3.27, 6.366], [4.989, 9.603, 8.358], [5.499, 2.068, 11.683], [9.394, 0.018, 7.558], [8.562, 1.158, 10.309], [4.719, 4.435, 10.055], [2.123, 1.965, 6.22], [3.233, 5.903, 11.992], [10.385, 0.59, 12.771], [6.014, 5.255, 10.647], [6.756, 10.362, 6.643], [8.835, 9.25, 5.374], [3.059, 7.506, 11.985], [5.123, 8.236, 10.561], [10.26, 2.956, 9.016], [2.582, 0.539, 6.808], [6.294, 7.138, 6.865], [3.056, 9.728, 10.638], [7.734, 7.048, 6.184], [4.597, 5.499, 12.799], [8.568, 3.735, 10.65], [8.196, 3.642, 12.246], [7.288, 4.898, 12.894], [1.881, 5.323, 12.634], [1.365, 1.097, 10.602], [10.331, 5.324, 7.796], [4.556, 3.01, 10.804], [0.754, 4.896, 10.34], [8.797, 2.568, 9.556], [8.712, 2.912, 13.665], [3.7, 4.014, 6.117], [6.009, 8.748, 9.324], [0.314, 5.411, 19.437], [1.752, 7.476, 23.119], [5.249, 0.793, 24.646], [0.001, 1.106, 22.82], [5.248, 3.6, 24.584], [8.46, 4.966, 20.142], [8.752, 2.226, 23.114], [0.025, 10.013, 17.438], [1.456, 2.703, 17.755], [1.749, 0.793, 24.641], [3.675, 3.821, 20.502], [8.708, 10.154, 20.761], [5.253, 8.853, 24.592], [5.252, 7.477, 23.123], [5.197, 7.898, 20.936], [1.712, 2.838, 20.692], [3.502, 10.141, 24.218], [1.7, 7.873, 21.009], [0.003, 10.143, 24.216], [0.369, 8.484, 16.239], [3.501, 1.107, 22.826], [8.752, 6.04, 24.644], [5.247, 6.039, 24.646], [7.005, 8.885, 22.641], [2.167, 1.243, 19.22], [0.001, 6.359, 22.824], [8.397, 1.024, 19.281], [6.78, 2.404, 18.946], [1.75, 6.039, 24.639], [3.501, 6.36, 22.824], [1.748, 3.6, 24.579], [7.001, 6.361, 22.831], [7.043, 7.516, 18.953], [3.495, 3.629, 22.629], [10.499, 4.889, 24.208], [3.98, 0.259, 19.783], [0.001, 8.88, 22.638], [8.567, 10.323, 17.758], [10.273, 3.774, 20.31], [3.497, 4.89, 24.21], [5.25, 2.225, 23.117], [8.704, 2.452, 20.982], [5.764, 3.002, 15.567], [7.002, 10.143, 24.222], [5.264, 2.485, 21.056], [1.75, 2.225, 23.11], [7.112, 8.81, 20.523], [1.754, 8.851, 24.587], [8.75, 3.601, 24.582], [10.496, 3.631, 22.625], [4.81, 6.484, 19.177], [6.801, 7.222, 16.829], [0.116, 9.384, 20.647], [0.065, 0.641, 19.279], [6.999, 3.634, 22.631], [7.001, 1.11, 22.832], [8.753, 8.852, 24.596], [8.922, 6.946, 17.195], [1.852, 10.41, 20.802], [6.999, 4.89, 24.215], [6.96, 3.677, 20.553], [3.326, 8.943, 20.53], [8.844, 7.65, 20.956], [8.756, 0.794, 24.643], [9.326, 6.673, 19.176], [3.803, 8.196, 18.675], [5.167, 0.65, 17.482], [2.051, 10.419, 17.716], [5.469, 5.948, 17.419], [3.51, 8.883, 22.636], [5.72, 8.598, 15.964], [8.752, 7.479, 23.124], [8.892, 0.809, 14.088], [8.71, 9.101, 14.836], [5.265, 1.28, 18.967], [2.4, 0.669, 13.05], [10.085, 4.073, 16.114], [6.498, 0.048, 19.721], [3.793, 9.425, 16.719], [6.688, 8.84, 13.882], [6.96, 2.579, 12.008], [10.235, 6.672, 14.476], [10.435, 2.755, 17.059], [8.897, 4.978, 14.52], [4.437, 9.508, 12.93], [10.413, 8.447, 18.905], [5.497, 5.008, 20.458], [3.853, 2.541, 18.93], [5.426, 1.668, 14.757], [10.188, 1.254, 16.173], [9.462, 2.861, 18.563], [7.666, 6.7, 15.112], [4.004, 0.598, 15.175], [3.198, 5.433, 19.542], [7.728, 10.204, 12.454], [9.526, 7.719, 15.512]]}, "structure_after_r2SCAN": {"cell_angstrom": [10.5, 10.5, 30.0], "elements": "O O O O O Si O Si O O O O Si O Si O Si O Si O O O O Si O Si Si Si O Si O O O Si O Si Si O Si Si O O Si O O Si O Si O O O O O O O Si Si O O O O Si O O O O O O Si O O Si O Hf O O O O Hf Hf O O Hf O O Hf O O Hf O Hf O O O O O Hf O Hf O O O O O O O Hf O O O Hf Hf Hf O O Hf O Hf Hf O O O Hf Hf Hf O O O O O O Hf Hf Hf O O Hf O O O O O O Hf Lu O V O O O Lu Lu O O V Lu O O O O V O O O O O O V", "tags": "000101110101011001100000000101101110000000101101110011000101111110111101122221211211221121212222121122221221211221121212221111222112111211111212111111111111111111111111", "positions_angstrom": [[1.98, 3.914, 8.114], [7.871, 2.614, 8.231], [5.545, 5.747, 6.736], [6.426, 7.428, 12.568], [4.013, 0.08, 6.155], [3.187, 10.296, 13.957], [3.422, 5.436, 10.428], [0.682, 4.537, 11.896], [9.98, 6.447, 5.354], [1.006, 2.996, 12.247], [4.756, 4.007, 8.503], [5.836, 0.788, 10.892], [0.583, 4.335, 8.843], [7.309, 9.471, 9.904], [3.914, 8.809, 11.52], [0.914, 9.46, 9.093], [7.845, 2.907, 6.616], [6.639, 0.734, 14.754], [2.011, 10.52, 9.671], [8.814, 4.104, 6.095], [8.344, 1.584, 5.781], [6.611, 7.559, 8.413], [1.002, 4.284, 5.7], [5.262, 9.753, 6.772], [1.362, 9.98, 6.579], [8.335, 0.04, 6.303], [10.143, 5.045, 6.194], [1.084, 1.382, 12.171], [5.351, 8.254, 6.148], [6.058, 5.939, 12.169], [2.587, 9.204, 14.95], [2.798, 0.661, 8.407], [9.727, 4.928, 12.506], [7.393, 0.205, 10.942], [4.766, 2.053, 13.127], [9.176, 7.733, 5.992], [5.084, 4.227, 6.934], [10.095, 8.07, 7.289], [2.203, 3.553, 6.526], [0.196, 9.522, 7.644], [6.27, 3.27, 6.366], [4.989, 9.603, 8.358], [5.497, 2.16, 11.683], [9.394, 0.018, 7.558], [8.538, 1.193, 10.334], [4.7, 4.513, 10.03], [2.123, 1.965, 6.22], [3.203, 5.966, 11.966], [10.316, 0.7, 12.816], [5.984, 5.368, 10.615], [6.756, 10.362, 6.643], [8.835, 9.25, 5.374], [3.019, 7.568, 11.992], [5.082, 8.272, 10.564], [10.26, 2.956, 9.016], [2.582, 0.539, 6.808], [6.294, 7.138, 6.865], [3.034, 9.805, 10.665], [7.734, 7.048, 6.184], [4.569, 5.578, 12.776], [8.564, 3.767, 10.652], [8.175, 3.761, 12.239], [7.261, 5.041, 12.841], [1.872, 5.365, 12.626], [1.288, 1.114, 10.588], [10.331, 5.324, 7.796], [4.555, 3.115, 10.827], [0.745, 4.94, 10.322], [8.792, 2.59, 9.556], [8.676, 3.109, 13.707], [3.7, 4.014, 6.117], [5.996, 8.746, 9.321], [0.1, 5.8, 19.564], [1.502, 7.927, 23.203], [4.999, 1.244, 24.731], [-0.249, 1.557, 22.904], [4.998, 4.051, 24.668], [8.221, 5.35, 20.206], [8.502, 2.677, 23.198], [-0.193, 10.337, 17.506], [1.252, 3.073, 17.823], [1.499, 1.244, 24.726], [3.424, 4.216, 20.569], [8.461, 10.562, 20.831], [5.003, 9.304, 24.677], [5.003, 7.928, 23.207], [4.964, 8.312, 21.028], [1.472, 3.228, 20.77], [3.252, 10.592, 24.302], [1.458, 8.286, 21.104], [-0.247, 10.594, 24.3], [0.196, 8.742, 16.401], [3.251, 1.558, 22.91], [8.502, 6.492, 24.728], [4.997, 6.49, 24.73], [6.756, 9.336, 22.725], [1.94, 1.612, 19.264], [-0.249, 6.81, 22.908], [8.16, 1.409, 19.331], [6.53, 2.8, 19.008], [1.5, 6.49, 24.724], [3.251, 6.811, 22.908], [1.498, 4.051, 24.663], [6.751, 6.812, 22.915], [6.833, 7.91, 19.027], [3.245, 4.08, 22.713], [10.249, 5.34, 24.293], [3.749, 0.658, 19.887], [-0.249, 9.331, 22.722], [8.349, 10.674, 17.852], [10.03, 4.147, 20.352], [3.247, 5.341, 24.294], [5.0, 2.676, 23.201], [8.449, 2.856, 21.06], [5.638, 3.12, 15.608], [6.753, 10.594, 24.306], [5.026, 2.891, 21.142], [1.5, 2.676, 23.195], [6.873, 9.207, 20.589], [1.505, 9.302, 24.672], [8.5, 4.052, 24.667], [10.246, 4.082, 22.71], [4.592, 6.864, 19.261], [6.628, 7.465, 16.905], [-0.13, 9.803, 20.728], [-0.165, 1.011, 19.34], [6.749, 4.085, 22.715], [6.752, 1.562, 22.917], [8.503, 9.303, 24.68], [8.74, 7.234, 17.315], [1.617, 10.808, 20.87], [6.75, 5.342, 24.299], [6.717, 4.077, 20.627], [3.087, 9.345, 20.605], [8.596, 8.06, 21.059], [8.506, 1.245, 24.728], [9.11, 7.057, 19.291], [3.585, 8.568, 18.773], [4.895, 0.976, 17.584], [1.843, 10.76, 17.783], [5.3, 6.224, 17.568], [3.26, 9.334, 22.721], [5.538, 8.821, 16.043], [8.503, 7.93, 23.208], [8.752, 0.993, 14.047], [8.589, 9.331, 14.942], [5.03, 1.664, 19.036], [2.342, 0.768, 13.023], [9.915, 4.381, 16.143], [6.258, 0.439, 19.787], [3.584, 9.661, 16.751], [6.576, 8.966, 13.923], [6.948, 2.673, 12.062], [10.11, 6.951, 14.554], [10.239, 3.08, 17.106], [8.815, 5.24, 14.448], [4.367, 9.573, 12.961], [10.178, 8.824, 19.016], [5.255, 5.414, 20.571], [3.629, 2.93, 18.998], [5.319, 1.8, 14.768], [10.005, 1.566, 16.252], [9.24, 3.229, 18.603], [7.534, 6.924, 15.196], [3.894, 0.732, 15.168], [2.973, 5.818, 19.607], [7.656, 10.278, 12.483], [9.386, 7.957, 15.628]]}, "run_times": ["melt and quench of 2 cells with the learned potential PET-MAD, 64 runs (168 atoms): 2,407 to 5,410 s each on 4 vCPUs (AMD EPYC, Intel Xeon).", "r²SCAN relaxation, 128 runs (168 atoms): 108 to 1,601 s each on 16 vCPUs (AMD EPYC, Intel Xeon).", "HSE06 single point, 4 runs (168 atoms): 664 to 1,218 s each on 16 vCPUs (AMD EPYC, Intel Xeon)."]}